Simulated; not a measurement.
{"formula": "TeI4", "space_group": "I4_1/amd", "property": "formation and cohesive energy", "units": {"formation energy": "eV per atom", "cohesive energy": "eV per atom"}, "notes": ["These energies are for 0 K, without zero-point motion, and without spin–orbit coupling unless their method names it.", "The starting structure is a calculated one from the Materials Project, with 40 atoms in the primitive cell.", "A method without structure_from relaxed the crystal itself. Its time sums all of its runs on this crystal, with any search of magnetic orders. A method with structure_from starts from that ground state, whose runs its time leaves out, and so does one with relaxed_again_from, which then relaxes the crystal by its own method. Runs on elements and free atoms, which many crystals share, are mostly left out too. Machines differ, so like runs' times can differ severalfold. K-points are counted before symmetry."], "caution": "Some of these results are doubtful; see the notes after them.", "calculated": {"the local density approximation": [{"method": "LDA", "program": "our DFT code", "notes": ["Its PAW files were made for PBE, and in tests two programs' LDA formation energies typically differed by 0.01 eV per atom, and by 0.02 in oxides."], "values": {"formation energy": -0.077}, "vCPU_hours": 1.3, "longest_run": "Our DFT code, LDA single point with band energies (40 atoms, 2×2×2 k-mesh, bands at 52 k-points): 77 s on 16 vCPUs (Intel Xeon)"}], "GGAs": [{"method": "BLYP", "program": "our DFT code", "caution": "Some of these results are doubtful; see the notes after them.", "values": {"formation energy": -0.121}, "vCPU_hours": 3.7, "longest_run": "Our DFT code, BLYP relaxation (40 atoms, 2×2×2 k-mesh, 23 steps): 8.2 min on 16 vCPUs (Intel Xeon)"}, {"method": "PBE", "program": "VASP 6.6.1", "values": {"formation energy": -0.116}}, {"method": "PBE", "program": "our DFT code", "values": {"formation energy": -0.117}, "vCPU_hours": 1.2, "longest_run": "Our DFT code, PBE single point with band energies (40 atoms, 4 k-points, bands at 30 k-points): 70 s on 16 vCPUs (Intel Xeon)"}, {"method": "PBEsol", "program": "our DFT code", "values": {"formation energy": -0.093}, "vCPU_hours": 1.5, "longest_run": "Our DFT code, PBEsol single point with band energies (40 atoms, 2×2×2 k-mesh, bands at 60 k-points): 1.8 min on 16 vCPUs (Intel Xeon)"}, {"method": "PBEsol", "program": "VASP 6.6.1", "values": {"formation energy": -0.091}}, {"method": "revPBE", "program": "our DFT code", "caution": "Some of these results are doubtful; see the notes after them.", "values": {"formation energy": -0.142}, "vCPU_hours": 1.6, "longest_run": "Our DFT code, revPBE relaxation (40 atoms, 2×2×2 k-mesh, 17 steps): 2.3 min on 16 vCPUs (AMD EPYC)"}, {"method": "RPBE", "program": "our DFT code", "caution": "Some of these results are doubtful; see the notes after them.", "values": {"formation energy": -0.139}, "vCPU_hours": 1.1, "longest_run": "Our DFT code, RPBE relaxation (40 atoms, 2×2×2 k-mesh, 10 steps): 94 s on 16 vCPUs (AMD EPYC)"}], "GGAs with dispersion forces": [{"method": "BEEF-vdW", "program": "VASP 6.6.1", "values": {"formation energy": -0.127}}, {"method": "optB86b-vdW", "program": "VASP 6.6.1", "values": {"formation energy": -0.095}}, {"method": "optB88-vdW", "program": "VASP 6.6.1", "values": {"formation energy": -0.098}}, {"method": "PBE+D3", "program": "our DFT code", "values": {"formation energy": -0.092}, "vCPU_hours": 1.6, "longest_run": "Our DFT code, PBE+D3 single point with band energies (40 atoms, 2×2×2 k-mesh, bands at 62 k-points): 1.7 min on 16 vCPUs (Intel Xeon)"}, {"method": "rev-vdW-DF2", "program": "VASP 6.6.1", "values": {"formation energy": -0.095}}, {"method": "revPBE+D3", "program": "our DFT code", "values": {"formation energy": -0.086}, "vCPU_hours": 2.0, "longest_run": "Our DFT code, revPBE+D3 single point with band energies (40 atoms, 2×2×2 k-mesh, bands at 65 k-points): 2.1 min on 16 vCPUs (Intel Xeon)"}, {"method": "rVV10", "program": "VASP 6.6.1", "values": {"formation energy": -0.087}}, {"method": "vdW-DF-cx", "program": "VASP 6.6.1", "values": {"formation energy": -0.091}}, {"method": "vdW-DF2", "program": "VASP 6.6.1", "values": {"formation energy": -0.1}}, {"method": "vdW-DF3-opt2", "program": "VASP 6.6.1", "values": {"formation energy": -0.091}}], "meta-GGAs": [{"method": "LAK", "program": "VASP 6.6.1", "values": {"formation energy": -0.1}}, {"method": "MS2", "program": "VASP 6.6.1", "values": {"formation energy": -0.102}}, {"method": "OFR2", "program": "VASP 6.6.1", "notes": ["In our tests this functional took one or more elements, which it isn't run on, to energies that seem too low by over 0.1 eV per atom. A compound could do the same."], "values": {"formation energy": -0.109}}, {"method": "revTPSS", "program": "VASP 6.6.1", "notes": ["In our tests this functional took one or more elements, which it isn't run on, to energies that seem too low by over 0.1 eV per atom. A compound could do the same."], "caution": "Some of these results are doubtful; see the notes after them.", "values": {"formation energy": -0.118}}, {"method": "r²SCAN", "program": "our DFT code", "values": {"formation energy": -0.136, "cohesive energy": 1.6}, "vCPU_hours": 1.6, "longest_run": "Our DFT code, r²SCAN single point with band energies (40 atoms, 2×2×2 k-mesh, bands at 41 k-points): 1.7 min on 16 vCPUs (AMD EPYC)"}, {"method": "r²SCAN", "program": "VASP 6.6.1", "values": {"formation energy": -0.137, "cohesive energy": 1.59}}, {"method": "r²SCAN+D3", "program": "our DFT code", "values": {"formation energy": -0.124}, "vCPU_hours": 1.7, "longest_run": "Our DFT code, r²SCAN+D3 single point with band energies (40 atoms, 2×2×2 k-mesh, bands at 60 k-points): 2.1 min on 16 vCPUs (AMD EPYC)"}, {"method": "r²SCAN+D4", "program": "our DFT code", "values": {"formation energy": -0.127}, "vCPU_hours": 1.6, "longest_run": "Our DFT code, r²SCAN+D4 single point with band energies (40 atoms, 2×2×2 k-mesh, bands at 60 k-points): 94 s on 16 vCPUs (AMD EPYC)"}, {"method": "r²SCAN+rVV10", "program": "our DFT code", "values": {"formation energy": -0.123, "cohesive energy": 1.79}, "vCPU_hours": 1.8, "longest_run": "Our DFT code, r²SCAN+rVV10 single point with band energies (40 atoms, 2×2×2 k-mesh, bands at 60 k-points): 2.1 min on 16 vCPUs (Intel Xeon)"}, {"method": "r²SCAN-L", "program": "VASP 6.6.1", "notes": ["In our tests this functional took one or more elements, which it isn't run on, to energies that seem too low by over 0.1 eV per atom. A compound could do the same."], "values": {"formation energy": -0.122}}, {"method": "SCAN", "program": "VASP 6.6.1", "values": {"formation energy": -0.125}}, {"method": "r²SCAN+rVV10, corrected for spin–orbit coupling", "program": "our DFT code", "structure_from": "r²SCAN+rVV10", "spin_orbit_shift_from": {"formation energy": "r²SCAN+rVV10+SOC in our DFT code"}, "values": {"formation energy": -0.117}, "vCPU_hours": 0.61, "longest_run": "Our DFT code, r²SCAN+rVV10+SOC single point with band energies (40 atoms, 4 k-points, bands at 10 k-points): 2.3 min on 16 vCPUs (Intel Xeon)"}, {"method": "r²SCAN, corrected for spin–orbit coupling", "program": "our DFT code", "structure_from": "r²SCAN", "spin_orbit_shift_from": {"formation energy": "r²SCAN+SOC in our DFT code"}, "values": {"formation energy": -0.131}, "vCPU_hours": 0.35, "longest_run": "Our DFT code, r²SCAN+SOC single point with band energies (40 atoms, 4 k-points, bands at 9 k-points): 79 s on 16 vCPUs (AMD EPYC)"}], "hybrid functionals": [{"method": "B3LYP", "program": "our DFT code", "caution": "Some of these results are doubtful; see the notes after them.", "values": {"formation energy": -0.109}, "vCPU_hours": 14, "longest_run": "Our DFT code, B3LYP relaxation (40 atoms, 3 k-points, 18 steps): 19 min on 32 vCPUs (AMD EPYC)"}, {"method": "HSE06", "program": "our DFT code", "values": {"formation energy": -0.125}, "vCPU_hours": 5.3, "longest_run": "Our DFT code, HSE06 relaxation (40 atoms, 3 k-points, 9 steps): 3.5 min on 32 vCPUs (AMD EPYC)"}, {"method": "HSE06", "program": "VASP 6.6.1", "values": {"formation energy": -0.088}}, {"method": "HSE06+D3", "program": "our DFT code", "values": {"formation energy": -0.093}, "vCPU_hours": 4.3, "longest_run": "Our DFT code, HSE06+D3 relaxation (40 atoms, 3 k-points, 6 steps): 2.3 min on 32 vCPUs (Intel Xeon)"}, {"method": "HSEsol", "program": "our DFT code", "values": {"formation energy": -0.112}, "vCPU_hours": 45, "longest_run": "Our DFT code, HSEsol relaxation (40 atoms, 3 k-points, 8 steps): 67 min on 32 vCPUs (AMD EPYC)"}, {"method": "PBE0", "program": "our DFT code", "values": {"formation energy": -0.124}, "vCPU_hours": 4.5, "longest_run": "Our DFT code, PBE0 relaxation (40 atoms, 3 k-points, 8 steps): 2.9 min on 32 vCPUs (AMD EPYC)"}, {"method": "r²SCAN0", "program": "our DFT code", "values": {"formation energy": -0.124}, "vCPU_hours": 4.1, "longest_run": "Our DFT code, r²SCAN0 relaxation (40 atoms, 3 k-points, 6 steps): 3.4 min on 32 vCPUs (AMD EPYC)"}, {"method": "r²SCANh", "program": "our DFT code", "values": {"formation energy": -0.134}, "vCPU_hours": 3.5, "longest_run": "Our DFT code, r²SCANh relaxation (40 atoms, 3 k-points, 6 steps): 2.4 min on 32 vCPUs (AMD EPYC)"}, {"method": "HSE06, corrected for spin–orbit coupling", "program": "our DFT code", "structure_from": "HSE06", "spin_orbit_shift_from": {"formation energy": "r²SCAN+SOC in our DFT code"}, "values": {"formation energy": -0.118}, "vCPU_hours": 19, "longest_run": "Our DFT code, HSE06+SOC single point with band energies (40 atoms, 3 k-points, bands at 2 k-points): 35 min on 32 vCPUs (Intel Xeon)"}]}, "without_a_value": [{"methods": ["AM05 in VASP"], "why": "It gave no result. It was stopped before it finished."}, {"methods": ["r²SCAN in ABINIT"], "why": "It gave no result. Our own script stopped ABINIT's run of band energies, because its log had been silent for 30 minutes. But ABINIT logs only the first k-point of such a run, so it was probably still working. That is listed as an error, though the stop was ours."}], "notes_on_the_results": {"notes_on_several_methods": [{"methods": ["BLYP", "revPBE", "RPBE", "revTPSS", "B3LYP", "HSE06 in VASP 6.6.1"], "note": "Its relaxation moved far from the starting structure, so its bonding may differ from the real crystal's."}, {"methods": ["BLYP", "revPBE", "RPBE", "revTPSS", "B3LYP", "HSE06 in VASP 6.6.1"], "note": "Its layers, chains or molecules are all but unbound in this functional, so its volume probably depends on where the relaxation stopped."}]}}